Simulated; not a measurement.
{"formula": "Rb2CaFeF6", "space_group": "I4/mmm", "property": "band gap", "method": {"name": "HSE06, without phonons or spin–orbit coupling", "program": "dft", "known_error": "In our tests on 44 magnetic insulators of 3d metals, HSE06 missed the measured gap, mostly an edge of absorption, by 0.7 eV on average, and was usually too wide."}, "notes": ["The least direct gap is taken within one spin.", "Excitations within a partly filled d shell can absorb light far below this gap.", "Coordinates of k are in the reciprocal axes of the conventional cell.", "The remaining notes are on the crystal's structure and ground state.", "r²SCAN+U can choose the wrong magnetic order, or give one to a crystal that really has none."], "caution": "The crystal's structure or ground state is in some doubt; see the notes after the results.", "structure": {"cell": {"a": 6.134, "c": 8.501}, "sites": [["Rb", "4d", 0, 0.5, 0.25], ["Ca", "2a", 0, 0, 0], ["Fe", "2b", 0, 0, 0.5], ["F", "4e", 0, 0, 0.263], ["F", "8h", 0.2562, 0.2562, 0]], "relaxed_in": "r²SCAN+U (U = 2.5 eV on Fe)", "starting_structure": "a calculated one from the Alexandria database"}, "values": {"band_gap_eV": 3.95, "gap_type": "between opposite spins", "valence_top_at": "zone-boundary point k = (0.5, 0.5, 0)", "conduction_bottom_at": "Γ", "least_direct_gap_eV": 4.17, "least_direct_gap_at": "Γ", "sizes_of_the_largest_moments_within_atomic_spheres_μB": {"Fe": 3.46}}, "ground_state": {"method": "r²SCAN+U", "program": "dft", "energy_above_hull_meV_per_atom": 0, "band_gap_eV": 3.43, "magnetic_order": "ferromagnetic", "kind_of_order_is_decided_in_this_method": false}, "notes_on_the_results": {"notes": ["The valence top is in the minority spin, and the conduction bottom in the other.", "The remaining notes are on the crystal's structure and ground state.", "The magnetic order is undecided, since the lowest states are too close to rank with confidence.", "The gap depends on the order: in r²SCAN+U and on the same k-points, another state, with opposed spins and no net moment, has a gap that is 0.10 eV wider."]}, "run_times": {"this_property": ["HSE06 single point with band energies (10 atoms, 3×3×3 k-mesh, bands at 4 k-points, spin-polarised): 15 s on 16 vCPUs (Intel Xeon)."]}}